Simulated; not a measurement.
{"formula": "CrP2O7", "space_group": "C2", "property": "magnetic moments under pressure", "method": {"name": "r²SCAN+U (U = 1 eV on Cr), from cells of slightly less and more volume with the shape and atoms relaxed, at 0 K", "program": "dft", "known_error": "In our tests of r²SCAN on three strongly magnetic metals, the net moment's fall with pressure was within 12% of the measured one in two of them, but three times too small in YFe₂, and in 29 crystals whose d ln m/d ln V was 1 or more, another meta-GGA found no magnetic order in half, and typically differed by a factor of two in the rest."}, "notes": ["The remaining notes are on the crystal's structure and ground state.", "r²SCAN+U can choose the wrong magnetic order, or give one to a crystal that really has none."], "caution": "The crystal's structure or ground state is in some doubt; see the notes after the results.", "structure": {"cell": {"a": 6.456, "b": 7.736, "c": 4.452, "beta": 102.37}, "sites": [["Cr", "2a", 0, 0, 0], ["P", "4c", 0.2031, 0.349, 0.413], ["O", "2b", 0, 0.4364, 0.5], ["O", "4c", 0.1326, 0.8274, 0.2895], ["O", "4c", 0.1394, 0.1743, 0.2707], ["O", "4c", 0.2363, 0.9752, 0.8182]], "relaxed_in": "r²SCAN+U (U = 1 eV on Cr)", "starting_structure": "a calculated one from the Alexandria database"}, "values": {"log_moment_slope_with_log_volume": 1.07, "hydrostatic_bulk_modulus_GPa": 128}, "ground_state": {"method": "r²SCAN+U", "program": "dft", "energy_above_hull_meV_per_atom": 49, "magnetic_order": "ferromagnetic", "kind_of_order_is_decided_in_this_method": false}, "notes_on_the_results": {"notes": ["With 2% less and more volume (steps of 0.02 in ln V), and the shape and atoms relaxed, in the same magnetic order, the pressure changes by +2.66 and −2.45 GPa, which is a bulk modulus of 128 GPa. Each 1% of volume changes a by 0.33%, b by 0.44% and c by 0.21%, and the angles too.", "The integral of the spin density's size, which is 0.25 μB per atom, changes by −1.90% when squeezed and by +2.38% when stretched, so d ln m/d ln V is 1.07. The net moment doesn't change.", "The remaining notes are on the crystal's structure and ground state.", "Another structure of this formula, one from the Materials Project in space group P2_1, lies 25 meV per atom below the crystal.", "The magnetic order is undecided, since the lowest states are too close to rank with confidence.", "The gap depends on the order: in r²SCAN+U and on the same k-points, another state, with opposed spins and no net moment, has a gap of 0.56 eV.", "The crystal comes out as a metal with its U, which suits insulators: a U favours moments, and an order of charges or orbitals that would open a gap can be missed."]}, "run_times": {"this_property": ["r²SCAN+U relaxation in a fixed cell, 7 runs (10 atoms, 864 k-points, spin-polarised): from 32 s (2 steps) to 86 s (6 steps) on 16 vCPUs, summing to 6.7 min."]}}